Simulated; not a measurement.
{"step": "SiClI2* → SiClI* + I*", "face": "ZrSi₂(021)", "about": "Part of a network of reactions for the thermal atomic layer deposition of ZrSi2 on itself. The slab was cut from the crystal at rev-vdW-DF2's lattice (a = 3.698, b = 14.789, c = 3.674 Å), and is 8.9 Å thick, with its lowest 56% of atoms held and Si outermost. In rev-vdW-DF2 it had the lowest surface energy, by only 2.8%, of 36 endings of 9 low-index faces that aren't polar, each in its smallest cell, at chemical potentials midway between those of the film's equilibria with its two neighbouring solids. In rev-vdW-DF2's tests of this slab with Cl, CO and an adatom, a finer k-mesh than the energies' moved an energy of adsorption by up to 0.02 eV (1.3%), a wider cell (where the site was the same) by 0.03 eV (2.3%), and more held layers by 0.10 eV (7.1%), where the percentages are of those energies' mean size. By rev-vdW-DF2's static energies this ending would take up more Si even at the film's Si-poor limit, so a lone fragment here binds to a face that would probably be partly covered.", "method": "Plane-wave PAW DFT in our DFT code. rev-vdW-DF2 made the structures and vibrations, from starts that learned potentials proposed, and r²SCAN+rVV10, optB88-vdW and RPBE are single points on those structures. optB88-vdW is close kin to rev-vdW-DF2, so their agreement shows little, and RPBE has no dispersion, so it binds large fragments too weakly. A star marks what is adsorbed. Each fragment is alone in its cell on a clean face, where a film that grows is crowded and rough. Energies are electronic, with no zero-point energy unless they say so. The slab is Zr18Si36, with its lowest 30 atoms held, in a cell of 0.92 nm² by 25 Å, with a dipole correction. Its k-mesh is 2×2 shifted for structures and 3×3 for energies, which are extrapolated from a Gaussian smearing of 0.2 eV. Each energy had a search for lower electronic states. rev-vdW-DF2's also tested for a magnet, and the other methods have spin only where it found one. Wavenumbers are with the slab held still, so by the reduced mass the stretch of a bond to one of its atoms is too low, by up to about half where that atom is much the lighter. Reactants and products are each at their lowest found, and apart, from runs that aren't among those timed here. Atoms count as bonded within 1.22 times the sum of their covalent radii plus 0.1 Å, and hollows of different stacking aren't told apart.", "search": "The learned potential PET-MAD began 18 scans and 40 guesses with the bonds half made, and refined the lowest, which it also tried at 24 other places. Another learned potential climbed from 32 copies of the lowest tops. DFT tried 3 of the lowest paths, and a lower one may exist. Moves between sites and conformers are taken to be faster than the step. One calculator jumped between all these structures, which is the likely cause of any warning on its trajectory's energy.", "known_errors": ["Against 15 barriers of small molecules on Ru, Rh, Ir and NiAl, derived from measurements (three are those of functionals that match molecular beams, one of them RPBE), the mean absolute error was 0.41 eV (46% of the mean size) in rev-vdW-DF2, 0.50 (55%) in r²SCAN+rVV10, 0.35 (39%) in optB88-vdW and 0.16 (18%) in RPBE. On average rev-vdW-DF2 put the 7 from the gas 0.56 eV (77%) too low, the 5 splittings on the surface 0.29 eV (31%) too low and the 3 recombinations 0.28 eV (22%) too high. In rev-vdW-DF2, 29 differences between them of over 0.2 eV (0.87 on average) were 58% off, and 86% had the right sign. So rev-vdW-DF2 missed our pass mark (0.2 eV and 25%, with differences under 50% off and 85% right in sign). RPBE met it. Trends between faces are barely tested. No measured case had a halogen, a precursor or a large ligand, or was on Mo or a silicide.", "A random 162 steps were searched again on PET-MAD alone, about three times as hard and from another seed. In rev-vdW-DF2 its top was over 0.1 eV lower (about 14% of a typical barrier) in 24, and that much higher in 11. Only 10 of the lower ones were converged saddles that lead to the products, and those were at most 0.5 eV lower.", "As a test of the program alone, VASP made r²SCAN+rVV10 single points on the same structures for 1099 steps of smaller fragments without spin. Its barriers differed from our DFT code's by a mean 0.004 eV (0.6% of their mean size), and by at most 0.03."], "outcome": "The top is a saddle that was converged on DFT's forces, with a negative curvature along its mode. DFT relaxations from its two sides gave the structures before and after it. Those could stop at 0.05 eV/Å, so either may be a shelf and no true minimum.", "top_above_the_reactants_eV": {"r²SCAN+rVV10": 0.35, "optB88-vdW": 0.28, "RPBE": 0.25}, "reaction_energy_eV": {"rev-vdW-DF2": -0.95, "r²SCAN+rVV10": -1.05, "optB88-vdW": -0.86, "RPBE": -1.02, "range": "0.19 eV, 20% of their mean size (0.19 eV without RPBE)", "signs": "agree"}, "rates": {"about": "By transition-state theory, at kT/h over the highest in free energy of the top and the two sides, with no tunnelling, diffusion or count of equivalent paths. Where two fragments meet, a constant is per site, and is to be multiplied by both coverages. The adsorbate's atoms vibrate harmonically on a rigid slab, with imaginary modes and those under 50 cm⁻¹ raised to that, which understates the entropy of what is loosely bound.", "°C": [200, 300, 400], "forward": {"rev-vdW-DF2_zero_point_change_to_the_top_eV": -0.02, "rev-vdW-DF2_prefactor_over_the_top_at_300_°C_per_s": "4.5e+12", "log10_rate_constant_per_s": {"rev-vdW-DF2": [10.0, 10.5, 10.8], "r²SCAN+rVV10": [9.1, 9.7, 10.2], "optB88-vdW": [9.8, 10.3, 10.7], "RPBE": [10.2, 10.6, 11.0], "range": [1.1, 0.9, 0.8], "range_without_RPBE": [0.9, 0.8, 0.6]}}, "backward": {"rev-vdW-DF2_zero_point_change_to_the_top_eV": -0.01, "rev-vdW-DF2_prefactor_over_the_top_at_300_°C_per_s": "5.4e+12", "log10_rate_constant_per_s": {"rev-vdW-DF2": [0.0, 2.2, 3.8], "r²SCAN+rVV10": [-2.1, 0.5, 2.3], "optB88-vdW": [0.6, 2.8, 4.3], "RPBE": [-0.6, 1.7, 3.4], "range": [2.7, 2.3, 2.0], "range_without_RPBE": [2.7, 2.3, 2.0]}}}, "in_rev-vdW-DF2": {"apart": {"SiClI2*": "Si to 1 Si; I to 1 Zr (×2)", "SiClI*": "Si to 2 Si and 1 Zr", "I*": "I to 1 Si and 1 Zr"}, "along_the_path": {"before": {"eV_against_the_top_on_the_structures_mesh": -0.28, "parting_Si2–I4_Å": 2.54, "bonded": "Si to 1 Si; I to 1 Zr (×2)"}, "top": {"eV_against_the_top_on_the_structures_mesh": 0.0, "parting_Si2–I4_Å": 2.86, "bonded": "Si to 1 Si; I to 1 Zr"}, "after": {"eV_against_the_top_on_the_structures_mesh": -0.74, "parting_Si2–I4_Å": 4.07, "bonded": "Si to 2 Si and 1 Zr; I to 2 Si and 1 Zr"}}, "at_the_top": {"bonds_to_the_slab_Å": {"Si2–Si(s)": [2.34], "I4–Zr(s)": [3.15]}, "own_bonds_Å": {"Cl1–Si2": 2.08, "Si2–I3": 2.51, "Si2–I4": 2.86}, "bader_charge_e": -0.47, "bader_charges_e": {"Cl1": -0.74, "Si2": 1.01, "I3": -0.37, "I4": -0.37}, "work_function_eV": {"clean": 4.95, "with_it": 4.94}, "d_band_centre_of_the_bonded_atoms_when_clean_eV": 1.29, "largest_move_of_a_slab_atom_Å": 0.27, "wavenumbers_cm-1": "111i 22 29 42 50 69 79 98 103 156 362 491", "structure_Å": "Cl1 0.00 0.00 2.63; Si2 1.39 -1.03 1.47; I3 3.45 -1.13 2.89; I4 0.62 -3.76 1.81; Si(s) 0.69 -1.69 -0.67; Zr(s) 1.29 -4.42 -1.20"}}, "run_times": ["a search for a fragment's poses with the learned potential PET-MAD (58 atoms): 273 s on 16 vCPUs (AMD EPYC).", "a search for a step's saddles with the learned potential PET-MAD (58 atoms): 546 s on 16 vCPUs (AMD EPYC).", "rev-vdW-DF2 search for a saddle and its ends in our DFT code, with the learned potential PET-MAD choosing the steps, 2 runs (58 atoms): 302 to 426 s each on 16 vCPUs (AMD EPYC, Intel Xeon).", "rev-vdW-DF2 relaxation of a slab in our DFT code (54 atoms): 18 s on 16 vCPUs (AMD EPYC).", "rev-vdW-DF2 single point on a slab in our DFT code, with a search for lower electronic states, 3 runs (54 to 58 atoms): 11 to 464 s each on 16 vCPUs (AMD EPYC, Intel Xeon).", "r²SCAN+rVV10 single point on a slab in our DFT code, with a search for lower electronic states, 2 runs (54 to 58 atoms): 105 to 236 s each on 16 vCPUs (Intel Xeon).", "optB88-vdW single point on a slab in our DFT code, with a search for lower electronic states, 2 runs (54 to 58 atoms): 23 to 50 s each on 16 vCPUs (AMD EPYC, Intel Xeon).", "RPBE single point on a slab in our DFT code, with a search for lower electronic states, 2 runs (54 to 58 atoms): 15 to 16 s each on 16 vCPUs (AMD EPYC).", "searches for saddles and their ends with a learned potential, and not DFT (58 atoms): 17 s on one shared H100.", "rev-vdW-DF2 force constants of an adsorbate by finite differences in our DFT code (58 atoms): 394 s on 16 vCPUs (Intel Xeon)."]}